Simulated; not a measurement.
{"formula": "K3Sc2SbTe6", "space_group": "C2/m", "property": "refractive index and optical absorption", "method": {"name": "r²SCAN+rVV10 by independent particles, moved to HSE06's gap, without excitons, local fields, phonons or spin–orbit coupling", "program": "dft", "known_error": "In our tests on 54 crystals with direct gaps over 1.2 eV, it missed the refractive index measured below the gap by 3% on average, while Abbe numbers were about a quarter too high, and absorption near the edge was often only half the measured."}, "notes": ["If p, d or f levels of Sb and Te form a band edge, spin–orbit coupling mixes them, which can shrink the spread between polarisations.", "The onsets share the error of HSE06's gap. In our tests on 150 semiconductors to which it gave 1 to 4 eV, HSE06 missed the measured gap by 0.3 eV on average, and was up to about 1 eV too narrow in ionic ones.", "Coordinates of k are in the reciprocal axes of the conventional cell.", "The remaining notes are on the crystal's structure and ground state.", "The gap in r²SCAN+rVV10 is typically 20 to 30% too narrow, by our tests.", "With spin–orbit coupling a gap in r²SCAN+rVV10 is usually too narrow, so it needn't be nearer the real one than the gap without."], "caution": "Some of these results are doubtful; see the notes after them.", "structure": {"cell": {"a": 7.535, "b": 13.063, "c": 8.437, "beta": 107.38}, "sites": [["K", "2a", 0, 0, 0], ["K", "4g", 0, 0.3368, 0], ["Sc", "4h", 0, 0.1671, 0.5], ["Sb", "2d", 0, 0.5, 0.5], ["Te", "4i", 0.2242, 0, 0.7012], ["Te", "8j", 0.2388, 0.3287, 0.7024]], "relaxed_in": "r²SCAN+rVV10", "starting_structure": "a calculated one from the Alexandria database"}, "values": {"refractive_index_at_long_wavelengths": 2.88, "electronic_permittivity": 8.31, "refractive_index_at_589_nm": 3.65, "refractive_index_at_589_nm_by_polarisation": {"perpendicular to the ab plane": 2.92, "along b": 3.96, "along a": 3.97}, "birefringence_at_long_wavelengths": 0.387, "birefringence_at_589_nm": 1.047, "abbe_number": null, "onset_of_direct_absorption_at_1_per_μm_eV": 2.29, "onset_above_band_gap_eV": 0.16, "onset_of_direct_absorption_at_10_per_μm_eV": 2.3, "direct_absorption_at_589_nm_per_μm": 0, "efficiency_of_an_ideal_solar_cell_0.5_μm_thick_by_direct_absorption_percent": 15.3}, "ground_state": {"method": "r²SCAN+rVV10", "program": "dft", "energy_above_hull_meV_per_atom": 1, "magnetic_order": "none"}, "notes_on_the_results": {"notes": ["Every transition is moved up by 0.49 eV, which makes the least direct gap 2.29 eV, as in HSE06. The band gap in HSE06 is 2.14 eV, and without phonons nothing is absorbed between the two.", "The transition across r²SCAN+rVV10's least direct gap, at a point near k = (0, 0.44, 0), is allowed: its Kane energy 2|p|²/m is 1.27 eV, as a mean over polarisations.", "Some polarisation reaches 1 per μm at 2.29 eV, and at 2.68 eV all of them do, a spread of 0.39 eV. The first polarisation lies along b and the last perpendicular to the ab plane, 90° apart.", "Up to 9 eV, the mean ε₂, smoothed by 0.1 eV, has peaks of 9.3 at 2.9 eV, 14 at 4.0 eV, 6.0 at 5.7 eV and 5.1 at 6.7 eV.", "The mean index rises by 0.0113 from 656 to 486 nm, for an Abbe number of 234.9, which doesn't count, since the crystal absorbs at or near those wavelengths.", "Sunlight (AM1.5G) offers 11.8 mA/cm² above the band gap of 2.14 eV, of which a film 500 nm thick on a mirror, with no reflection at its front, absorbs 9.1 by direct transitions. With only the radiative loss of a perfect absorber with that gap, a film's efficiency would be 15.3%.", "Spin–orbit coupling, which is left out, narrows the least direct gap by 0.16 eV, and may move the onsets by as much."]}, "run_times": {"this_property": ["HSE06 single point with band energies (12 atoms, 3×3×3 k-mesh, bands at 8 k-points): 17 s on 16 vCPUs (AMD EPYC).", "r²SCAN+rVV10 single point with independent-particle optics (12 atoms, 45 k-points, 159 bands, k·p interpolation between the k-points): 3.2 min on 4 vCPUs (Intel Xeon).", "r²SCAN+rVV10 single point with independent-particle optics (12 atoms, 45 k-points, 1 k-point for the optics, 34 empty bands): 79 s on 4 vCPUs (Intel Xeon).", "Together these used 23 vCPU-minutes."]}}